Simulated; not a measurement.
{"formula": "Tl2Ca3Cl8", "space_group": "C2/m", "property": "Bader charges", "method": {"name": "r²SCAN+rVV10, with Bader's analysis of the density", "program": "our DFT code", "known_error": "In our tests on over 100 crystals, our DFT code's and VASP's mean charges of an element differed by 0.01 e in the median, and by about 0.3 e at most, in perchlorates, where our DFT code's match a calculation with all the electrons."}, "notes": ["A Bader charge is not an oxidation state: in a salt it's usually smaller, and in an alloy it also counts how the atoms share the space.", "Our own script averages the atoms' charges, and gives any maximum of the density on a bond between two like atoms of a non-metal or metalloid to those atoms.", "The values leave out spin–orbit coupling.", "The remaining notes are on the crystal's structure and ground state.", "Without spin–orbit coupling, the gap in r²SCAN+rVV10 of a halide of Tl or Pb is typically about 10% too narrow.", "With spin–orbit coupling a gap in r²SCAN+rVV10 is usually too narrow, so it needn't be nearer the real one than the gap without."], "values": {"mean_charges_e": {"Tl": 0.78, "Ca": 1.59, "Cl": -0.79}, "mean_basin_volumes_Å3": {"Tl": 33.0, "Ca": 13.1, "Cl": 35.0}}, "structure": {"cell": {"a": 15.149, "b": 8.149, "c": 7.025, "beta": 108.77}, "sites": [["Tl", "4i", 0.2717, 0, 0.8376], ["Ca", "2a", 0, 0, 0], ["Ca", "4h", 0, 0.2585, 0.5], ["Cl", "4i", 0.1004, 0, 0.4041], ["Cl", "4i", 0.3865, 0, 0.5426], ["Cl", "8j", 0.1045, 0.23, 0.8945]], "relaxed_in": "r²SCAN+rVV10", "starting_structure": "a calculated one from the Alexandria database"}, "ground_state": {"method": "r²SCAN+rVV10", "program": "our DFT code", "energy_above_hull_meV_per_atom": 44, "magnetic_order": "none"}, "notes_on_the_results": {"notes": ["The basins leave out 6% of the cell, where the density is under 0.001 electrons per bohr³."]}, "run_times": {"this_property": ["Our DFT code, r²SCAN+rVV10 single point with Bader charges (13 atoms, 120 k-points): 10 s on 16 vCPUs (AMD EPYC)."]}}